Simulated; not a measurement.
{"formula": "La4IrGe3", "space_group": "Pmm2", "property": "electric field gradients and quadrupole couplings", "method": {"name": "r²SCAN", "program": "dft", "known_error": "These runs use the DFT code's usual PAW data, as the ground state did."}, "notes": ["The gradients are for atoms at rest. Vzz is the tensor's principal value of largest size. A coupling is the size of eQVzz/h, for the isotope's tabulated quadrupole moment Q (Stone, IAEA, INDC(NDS)-0833, 2021). A site's number counts its element's sites in the structure's order.", "Spin–orbit coupling is left out, which can move the gradients at and beside Ir. In our tests it moved some heavy elements' by next to nothing, and Bi's in Bi₂Se₃ by over half.", "The gradients are those of the magnetic state, whose order, uneven filling of the orbitals or slight distortion can give a site a gradient or an asymmetry that the structure's symmetry forbids. Where it makes a site's atoms differ, the largest is given. An NQR line leaves out the hyperfine field of that order, which would split it."], "caution": "Some of these results are doubtful; see the notes after them.", "values": {"sites": {"La1": {"Vzz_1e21_V_per_m2": 2.69, "asymmetry": 0.21, "isotope": "139La", "quadrupole_coupling_size_MHz": 13.4, "highest_NQR_line_MHz": 2.86}, "La2": {"Vzz_1e21_V_per_m2": 9.99, "asymmetry": 0.06, "isotope": "139La", "quadrupole_coupling_size_MHz": 49.8, "highest_NQR_line_MHz": 10.7}, "La3": {"Vzz_1e21_V_per_m2": -2.16, "asymmetry": 0.92, "isotope": "139La", "quadrupole_coupling_size_MHz": 10.8, "highest_NQR_line_MHz": 2.1}, "La4": {"Vzz_1e21_V_per_m2": -12.7, "asymmetry": 0.27, "isotope": "139La", "quadrupole_coupling_size_MHz": 63.2, "highest_NQR_line_MHz": 13.4}, "Ir": {"Vzz_1e21_V_per_m2": -19.0, "asymmetry": 0.95, "Vzz_axis": "along a", "isotope": "191Ir", "quadrupole_coupling_size_MHz": 375, "highest_NQR_line_MHz": 214}, "Ge1": {"Vzz_1e21_V_per_m2": -12.0, "asymmetry": 0.36, "isotope": "73Ge", "quadrupole_coupling_size_MHz": 56.7, "highest_NQR_line_MHz": 9.35}, "Ge2": {"Vzz_1e21_V_per_m2": -6.02, "asymmetry": 0.09, "isotope": "73Ge", "quadrupole_coupling_size_MHz": 28.5, "highest_NQR_line_MHz": 4.76}, "Ge3": {"Vzz_1e21_V_per_m2": -10.9, "asymmetry": 0.64, "isotope": "73Ge", "quadrupole_coupling_size_MHz": 51.6, "highest_NQR_line_MHz": 8.31}}}, "structure": {"cell": {"a": 4.217, "b": 4.466, "c": 11.179}, "sites": [["La", "1a", 0, 0, 0], ["La", "1b", 0, 0.5, 0.4803], ["La", "1c", 0.5, 0, 0.7045], ["La", "1d", 0.5, 0.5, 0.2138], ["Ir", "1a", 0, 0, 0.2718], ["Ge", "1b", 0, 0.5, 0.7724], ["Ge", "1c", 0.5, 0, 0.4124], ["Ge", "1d", 0.5, 0.5, 0.922]], "relaxed_in": "r²SCAN", "starting_structure": "a calculated one from the Alexandria database"}, "ground_state": {"method": "r²SCAN", "program": "dft", "energy_above_hull_meV_per_atom": 86, "magnetic_order": "ferromagnetic", "kind_of_order_is_decided_in_this_method": false}, "notes_on_the_results": {"notes": ["By Löwdin's projections in the DFT code, Ir's d orbitals hold 8.07 electrons, and dxy + dx²−y² − (dxz + dyz)/2 − dz² is +0.06, with z along the axis of Vzz. These counts move charge from anions to cations, so they compare only between sites with like neighbours, and to about 0.03 electron. A positive imbalance makes Vzz more positive, but uneven p orbitals, which aren't counted, often outweigh it.", "The gradient at Ir is less sure than the known error says.", "At La1, La2, La3, La4, Ge1, Ge2 and Ge3, a coarser mesh of k-points may change the gradient by up to a quarter, or by 0.04 × 10²¹ V/m² where it is small.", "Where the asymmetry is near 1, Vzz's sign and axis say little.", "The remaining notes are on the crystal's structure and ground state.", "The magnetic order is undecided, since a rougher run with opposed spins, which are slight within the atomic spheres, ended near or below parallel spins and wasn't followed up. DFT often gives a metal weak moments that the real one lacks, so this one's may not be real."]}, "run_times": {"this_property": ["r²SCAN single point with electric field gradients (8 atoms, 1,820 k-points, spin-polarised): 3.6 min on 16 vCPUs (Intel Xeon).", "r²SCAN single point with electric field gradients on a coarser k-mesh as a check (8 atoms, 880 k-points, spin-polarised): 3.3 min on 16 vCPUs (Intel Xeon).", "r²SCAN single point (8 atoms, 432 k-points, spin-polarised): 85 s on 16 vCPUs (AMD EPYC).", "Together these used 2.2 vCPU-hours."]}}